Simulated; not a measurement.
{"material": "amorphous SiO₂/largely crystalline HfO₂ with an oxide layer of 75% Pm and 25% Pb", "family": "dipole layers between amorphous silica and largely crystalline hafnia", "design": {"dopant": "Pm", "codopant": "Pb", "share": 25}, "added_cations_1e14_per_cm2": {"Pb": 1.81, "Pm": 5.44}, "method": "Learned potentials made this structure. NEP89 quenched the two films, and PET-MAD relaxed them, and then, with every mass set to 25 u, melted the middle of the stack at 5000 K, held it at 3200 K for 4.5 ps, cooled it to 1400 K in 9 ps and then to 100 K, and relaxed it. r²SCAN in our DFT code at 500 eV (PAW, Γ point, dipole correction) then relaxed it for up to 12 steps, towards 0.12 eV/Å. Atoms tagged 0 stayed where the potentials put them, and those tagged 2 moved as one body. The undoped stacks' and crystalline oxides' values were calculated beforehand in our DFT code, with the same PAW files. A threshold shift is the vacuum step of a blank, which is the same stack with a layer of HfO₂, less this stack's. The learned potential is poor for open 4f shells, so it melted La in place of Pm, and only the DFT relaxation tells the two apart. There Pm is trivalent, with its 4f electrons held in the core, so their levels are left out of the gap.", "check_against_measurements": "This method missed its check: for six elements, differences between mean shifts were 0.32 V off, where 0.25 was allowed and predicting no change gives 0.44. That supports a large change's direction, and not its size. The other quantities are unchecked. No measured shift was compared for Pb. No measured shift was compared for Pm.", "limits": "There is no silicon channel, gate metal or fixed charge, and the layer was put at the interface by hand. The potentials have no explicit long-range electrostatics. PET-MAD's energies favour large dipoles more than r²SCAN's do, so it probably exaggerates differences between layers. The slab's free faces can set its gap. The melt's height is fixed by an assumed volume for each oxide, which the added thickness mostly repeats.", "note": "This is one small glass. Its step scatters from glass to glass by 0.6 to 1.2 V, depending on the layer, so only the mean of many is a prediction. A state's shares are as our DFT code divides it among the atoms, and another division would give other shares.", "caution": "Some of these results are doubtful; see the notes after them.", "zero_of_the_shifts": "The blank only adds HfO₂ to HfO₂, which should shift nothing, yet its vacuum step lies 0.26 ± 0.05 V from that of the stack with no layer, for an unknown cause. So the zero of these shifts is unsure by about that much, and those from the blank were mostly more negative than the measured ones.", "threshold_shift_of_all_cells_V": {"mean": -0.621, "standard_error": 0.069, "cells": 128, "mean_from_the_stack_with_no_layer": -0.356}, "r2SCAN": {"vacuum_step_hafnia_less_silica_eV": -0.56, "slab_gap_eV": 3.82, "highest_filled_state_shares": {"Si": 0.01, "O": 0.74, "Hf": 0.02, "Pm": 0.02, "Pb": 0.21}, "lowest_empty_state_shares": {"Si": 0.0, "O": 0.44, "Hf": 0.56, "Pm": 0.0, "Pb": 0.0}, "threshold_shift_V": -0.98, "largest_force_left_eV_per_angstrom": 0.13, "dopants": {"Pb": {"effective_coordination_number": 5.15, "oxygen_bond_angstrom": 2.492, "share_of_its_oxygens_on_Si": 0.46, "share_of_its_oxygens_on_Hf": 0.46}, "Pm": {"effective_coordination_number": 5.1, "oxygen_bond_angstrom": 2.353, "share_of_its_oxygens_on_Si": 0.44, "share_of_its_oxygens_on_Hf": 0.6}}, "Si_O_Si_bridges": 43, "oxygens_on_one_Si": 10, "O_O_bonds": 0}, "structure_from_the_learned_potentials": {"cell_angstrom": [10.5, 10.5, 30.0], "elements": "Si O Si O O O O Si Si Si O Si Si O O O O O Si O O O Si Si O O Si O O Si Si O Si O O O O O Si O O Si O O O O O Si Si O O O O Si Si O O O O O O Si Si O O O O Si O Si O O O Hf Hf O Hf Hf O Hf Hf O O O O O O O O O Hf Hf Hf O O O O O O O Hf Hf Hf Hf O O O O Hf O O O Hf O O Hf O O O O O Hf O O O O O Hf O O O O Hf O Hf Hf Hf Hf O O O O O Hf O Pm Pm O O Pm Pm O O Pb O O Pm O O O Pb Pm O", "tags": "1111100100001101100111010101011000010011100001010010110000011100101110112221112112112111112221111212111212121111121222121121221211121111121112211111111111111111111", "positions_angstrom": [[6.453, 6.862, 9.865], [0.67, 1.264, 12.412], [2.432, 5.637, 12.085], [3.388, 1.325, 12.4], [7.179, 0.336, 10.021], [4.228, 0.771, 6.212], [3.615, 0.023, 8.567], [0.336, 5.357, 9.932], [8.544, 1.323, 6.328], [1.654, 8.799, 6.833], [7.317, 7.693, 6.31], [6.32, 3.353, 6.364], [8.436, 5.493, 11.803], [6.877, 2.914, 10.593], [10.498, 6.438, 8.754], [3.426, 4.979, 10.972], [9.432, 4.945, 10.617], [3.289, 8.769, 6.663], [4.272, 9.977, 7.182], [6.702, 8.414, 10.106], [9.54, 9.923, 15.817], [7.061, 6.059, 11.141], [1.027, 1.058, 6.044], [5.74, 2.937, 9.416], [3.034, 5.487, 8.229], [4.519, 2.069, 10.025], [7.544, 6.204, 6.952], [9.665, 9.6, 12.47], [8.376, 9.32, 8.193], [3.723, 0.94, 10.858], [7.48, 2.653, 12.076], [3.107, 3.1, 7.338], [0.102, 6.146, 7.174], [7.594, 2.522, 5.78], [7.888, 10.376, 5.912], [8.675, 1.583, 12.102], [9.104, 5.886, 6.645], [1.35, 9.315, 8.374], [2.026, 0.915, 13.29], [9.806, 0.292, 10.124], [7.071, 1.188, 17.773], [2.081, 4.222, 7.874], [1.308, 1.248, 7.649], [0.946, 4.78, 6.866], [2.177, 1.953, 5.265], [2.137, 9.807, 13.54], [8.712, 1.345, 7.973], [6.316, 9.75, 10.901], [7.343, 9.203, 6.913], [6.665, 4.953, 6.372], [6.46, 2.242, 13.274], [1.139, 9.95, 5.785], [4.702, 10.118, 10.937], [4.035, 5.455, 9.542], [8.544, 0.18, 9.097], [5.803, 9.532, 7.304], [6.145, 2.661, 7.843], [0.892, 7.412, 6.524], [7.179, 6.339, 8.531], [8.09, 4.082, 12.61], [1.177, 4.08, 9.282], [9.874, 0.52, 11.767], [2.012, 0.276, 8.761], [4.918, 3.121, 5.527], [3.047, 6.989, 12.746], [10.025, 1.533, 5.684], [2.173, 0.759, 10.282], [6.753, 1.837, 14.864], [5.241, 4.446, 9.266], [3.613, 2.255, 6.038], [4.821, 6.848, 9.741], [6.597, 9.512, 12.457], [2.043, 9.682, 22.886], [9.049, 8.011, 24.016], [0.31, 5.574, 22.408], [3.523, 3.53, 17.801], [9.101, 2.674, 21.867], [8.975, 0.914, 16.885], [9.058, 4.585, 22.913], [3.685, 5.892, 18.253], [5.42, 7.928, 20.251], [7.299, 6.766, 24.144], [3.922, 6.178, 20.369], [7.244, 1.103, 21.61], [5.547, 1.619, 23.59], [9.947, 4.115, 18.368], [5.528, 7.043, 18.452], [3.745, 1.13, 21.576], [3.582, 8.876, 20.572], [4.1, 0.821, 17.75], [3.79, 0.284, 23.423], [7.291, 0.283, 23.434], [5.546, 8.02, 24.009], [1.891, 2.052, 19.754], [0.274, 6.373, 20.541], [1.124, 3.968, 16.166], [5.484, 9.885, 19.469], [3.801, 9.206, 24.726], [7.567, 6.053, 20.471], [9.049, 1.615, 23.606], [0.169, 0.522, 19.668], [1.349, 3.307, 18.112], [3.659, 0.298, 19.684], [3.809, 5.578, 22.406], [1.698, 5.303, 18.387], [2.048, 1.619, 23.588], [5.512, 1.968, 19.814], [2.038, 7.112, 22.209], [8.168, 4.448, 19.277], [3.8, 3.649, 21.399], [0.257, 1.477, 17.67], [4.397, 5.584, 16.37], [2.042, 2.724, 21.819], [5.56, 4.592, 22.903], [0.166, 7.785, 18.44], [0.288, 0.281, 23.433], [5.54, 7.111, 22.204], [3.799, 6.764, 24.147], [6.648, 4.104, 18.126], [0.295, 9.201, 24.734], [6.317, 7.739, 14.9], [7.295, 0.365, 19.687], [7.288, 9.204, 24.735], [9.014, 10.248, 18.678], [2.058, 4.589, 22.904], [0.3, 6.76, 24.153], [7.34, 3.678, 21.224], [7.314, 5.576, 22.406], [0.288, 3.695, 21.368], [1.856, 9.996, 19.058], [8.94, 2.038, 19.898], [5.548, 9.684, 22.874], [5.307, 2.465, 17.828], [7.452, 8.792, 20.308], [10.461, 6.048, 17.347], [9.132, 7.623, 20.046], [5.529, 2.687, 21.791], [2.045, 8.014, 24.015], [2.786, 7.653, 18.25], [9.043, 5.446, 15.879], [0.271, 1.184, 21.622], [9.052, 7.108, 22.208], [9.043, 9.678, 22.889], [1.736, 7.942, 20.073], [5.588, 2.628, 15.726], [8.138, 8.912, 14.116], [10.026, 4.156, 14.443], [9.103, 6.385, 12.944], [0.787, 7.144, 15.816], [3.256, 3.768, 15.142], [6.701, 6.071, 16.512], [3.685, 9.076, 15.679], [1.172, 6.105, 11.115], [0.807, 7.882, 13.352], [2.082, 1.821, 14.605], [8.291, 2.274, 15.355], [1.578, 9.117, 16.696], [1.914, 4.67, 13.271], [0.074, 9.109, 20.605], [8.592, 6.33, 18.333], [5.488, 9.468, 16.863], [4.45, 8.711, 13.621], [6.67, 0.229, 15.045]]}, "structure_after_r2SCAN": {"cell_angstrom": [10.5, 10.5, 30.0], "elements": "Si O Si O O O O Si Si Si O Si Si O O O O O Si O O O Si Si O O Si O O Si Si O Si O O O O O Si O O Si O O O O O Si Si O O O O Si Si O O O O O O Si Si O O O O Si O Si O O O Hf Hf O Hf Hf O Hf Hf O O O O O O O O O Hf Hf Hf O O O O O O O Hf Hf Hf Hf O O O O Hf O O O Hf O O Hf O O O O O Hf O O O O O Hf O O O O Hf O Hf Hf Hf Hf O O O O O Hf O Pm Pm O O Pm Pm O O Pb O O Pm O O O Pb Pm O", "tags": "1111100100001101100111010101011000010011100001010010110000011100101110112221112112112111112221111212111212121111121222121121221211121111121112211111111111111111111", "positions_angstrom": [[6.428, 6.922, 9.833], [0.559, 1.382, 12.358], [2.49, 5.696, 12.007], [3.278, 1.642, 12.327], [7.15, 0.365, 9.982], [4.228, 0.771, 6.212], [3.615, 0.023, 8.567], [0.36, 5.334, 9.9], [8.544, 1.323, 6.328], [1.654, 8.799, 6.833], [7.317, 7.693, 6.31], [6.32, 3.353, 6.364], [8.454, 5.493, 11.66], [6.904, 2.957, 10.486], [10.498, 6.438, 8.754], [3.465, 4.962, 10.922], [9.426, 4.901, 10.5], [3.289, 8.769, 6.663], [4.272, 9.977, 7.182], [6.605, 8.48, 10.112], [9.319, 10.403, 15.732], [7.075, 6.118, 11.088], [1.027, 1.058, 6.044], [5.724, 2.994, 9.377], [3.034, 5.487, 8.229], [4.477, 2.172, 9.969], [7.544, 6.204, 6.952], [9.552, 9.68, 12.576], [8.376, 9.32, 8.193], [3.667, 1.098, 10.854], [7.406, 2.707, 11.992], [3.107, 3.1, 7.338], [0.102, 6.146, 7.174], [7.594, 2.522, 5.78], [7.888, 10.376, 5.912], [8.516, 1.562, 12.123], [9.104, 5.886, 6.645], [1.35, 9.315, 8.374], [1.963, 1.005, 13.151], [9.761, 0.277, 10.167], [6.538, 1.698, 17.559], [2.081, 4.222, 7.874], [1.308, 1.248, 7.649], [0.946, 4.78, 6.866], [2.177, 1.953, 5.265], [2.158, 9.903, 13.042], [8.712, 1.345, 7.973], [6.247, 9.84, 10.894], [7.343, 9.203, 6.913], [6.665, 4.953, 6.372], [6.246, 2.446, 13.093], [1.139, 9.95, 5.785], [4.642, 10.274, 10.977], [4.052, 5.475, 9.511], [8.544, 0.18, 9.097], [5.803, 9.532, 7.304], [6.145, 2.661, 7.843], [0.892, 7.412, 6.524], [7.179, 6.339, 8.531], [8.066, 4.115, 12.498], [1.181, 4.049, 9.262], [9.78, 0.571, 11.802], [2.012, 0.276, 8.761], [4.918, 3.121, 5.527], [3.17, 7.03, 12.594], [10.025, 1.533, 5.684], [2.148, 0.829, 10.25], [6.469, 2.264, 14.712], [5.28, 4.51, 9.189], [3.613, 2.255, 6.038], [4.804, 6.886, 9.686], [6.499, 9.623, 12.456], [1.495, 10.234, 22.57], [8.501, 8.562, 23.701], [-0.238, 6.126, 22.092], [3.046, 4.057, 17.592], [8.544, 3.246, 21.578], [8.458, 1.345, 16.68], [8.511, 5.136, 22.598], [3.192, 6.4, 17.851], [4.818, 8.456, 19.939], [6.752, 7.318, 23.828], [3.39, 6.721, 20.022], [6.764, 1.646, 21.296], [5.0, 2.17, 23.275], [9.477, 4.745, 17.964], [5.013, 7.609, 18.108], [3.191, 1.69, 21.278], [3.007, 9.436, 20.282], [3.569, 1.377, 17.467], [3.242, 0.835, 23.108], [6.744, 0.834, 23.119], [4.999, 8.571, 23.694], [1.377, 2.57, 19.47], [-0.256, 6.902, 20.192], [0.763, 4.054, 15.808], [4.906, 10.404, 19.181], [3.254, 9.757, 24.411], [7.117, 6.529, 20.164], [8.502, 2.166, 23.291], [-0.309, 1.042, 19.376], [0.836, 3.835, 17.795], [3.101, 0.866, 19.378], [3.262, 6.129, 22.091], [1.192, 5.869, 17.835], [1.501, 2.17, 23.273], [4.964, 2.474, 19.556], [1.49, 7.664, 21.894], [7.74, 4.88, 19.01], [3.249, 4.21, 21.089], [-0.323, 2.045, 17.466], [4.031, 5.95, 16.084], [1.496, 3.276, 21.517], [5.012, 5.143, 22.588], [-0.346, 8.42, 18.138], [-0.259, 0.832, 23.118], [4.992, 7.663, 21.888], [3.252, 7.316, 23.831], [6.209, 4.58, 17.861], [-0.253, 9.752, 24.419], [6.067, 8.226, 14.906], [6.686, 0.859, 19.431], [6.741, 9.755, 24.419], [8.465, 10.816, 18.51], [1.511, 5.14, 22.589], [-0.248, 7.312, 23.838], [6.755, 4.22, 20.99], [6.767, 6.127, 22.09], [-0.249, 4.257, 21.061], [1.331, 10.541, 18.693], [8.361, 2.839, 19.558], [5.001, 10.235, 22.559], [4.839, 2.975, 17.591], [6.864, 9.29, 20.016], [9.915, 6.724, 17.082], [8.579, 8.17, 19.752], [4.97, 3.255, 21.511], [1.498, 8.566, 23.699], [2.284, 8.195, 17.924], [8.519, 6.068, 15.623], [-0.313, 1.743, 21.3], [8.505, 7.659, 21.893], [8.495, 10.23, 22.573], [1.203, 8.478, 19.744], [5.182, 2.949, 15.454], [7.936, 9.328, 14.225], [9.5, 4.546, 14.45], [9.195, 6.326, 12.794], [0.25, 7.77, 15.48], [2.869, 3.809, 14.978], [6.269, 6.524, 16.389], [3.289, 9.338, 15.398], [1.212, 6.11, 11.033], [0.651, 7.974, 13.123], [2.004, 1.676, 14.596], [7.915, 2.915, 15.227], [1.212, 9.654, 16.402], [1.939, 4.747, 13.172], [-0.416, 9.648, 20.333], [8.066, 6.946, 18.04], [4.997, 9.854, 16.628], [4.245, 8.808, 13.441], [6.735, 0.697, 15.046]]}, "notes_on_the_results": {"known_limit": "Where our DFT code holds a lanthanide's 4f shell in the core, it uses pslibrary's PAW files with an added f projector. That projector was set by agreement with VASP, so a repeat in VASP isn't wholly independent. "}, "run_times": ["melt and quench of 2 cells with the learned potential PET-MAD, 64 runs (163 atoms): 2,333 to 4,987 s each on 4 vCPUs (AMD EPYC, Intel Xeon).", "r²SCAN relaxation in our DFT code, 128 runs (163 atoms): 156 to 1,598 s each on 16 vCPUs (AMD EPYC, Intel Xeon).", "HSE06 single point in our DFT code, 4 runs (163 atoms): 1,265 to 1,348 s each on 16 vCPUs (AMD EPYC, Intel Xeon)."]}